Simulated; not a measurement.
{"material": "amorphous SiO₂/largely crystalline HfO₂ with an oxide layer of 75% Ba and 25% La", "family": "dipole layers between amorphous silica and largely crystalline hafnia", "design": {"dopant": "Ba", "codopant": "La", "share": 25}, "added_cations_1e14_per_cm2": {"Ba": 5.44, "La": 1.81}, "method": "Learned potentials made this structure. NEP89 quenched the two films, and PET-MAD relaxed them, and then, with every mass set to 25 u, melted the middle of the stack at 5000 K, held it at 3200 K for 4.5 ps, cooled it to 1400 K in 9 ps and then to 100 K, and relaxed it. r²SCAN at 500 eV (PAW, Γ point, dipole correction) then relaxed it for up to 12 steps, towards 0.12 eV/Å. Atoms tagged 0 stayed where the potentials put them, and those tagged 2 moved as one body. The undoped stacks' and crystalline oxides' values were calculated beforehand in the DFT code, with the same PAW files. A threshold shift is the vacuum step of a blank, which is the same stack with a layer of HfO₂, less this stack's.", "check_against_measurements": "This method missed its check: for six elements, differences between mean shifts were 0.32 V off, where 0.25 was allowed and predicting no change gives 0.44. That supports a large change's direction, and not its size. The other quantities are unchecked. No measured shift was compared for Ba.", "limits": "There is no silicon channel, gate metal or fixed charge, and the layer was put at the interface by hand. The potentials have no explicit long-range electrostatics. PET-MAD's energies favour large dipoles more than r²SCAN's do, so it probably exaggerates differences between layers. The slab's free faces can set its gap. The melt's height is fixed by an assumed volume for each oxide, which the added thickness mostly repeats.", "note": "This is one small glass. Its step scatters from glass to glass by 0.6 to 1.2 V, depending on the layer, so only the mean of many is a prediction. A state's shares are as the DFT code divides it among the atoms, and another division would give other shares.", "zero_of_the_shifts": "The blank only adds HfO₂ to HfO₂, which should shift nothing, yet its vacuum step lies 0.26 ± 0.05 V from that of the stack with no layer, for an unknown cause. So the zero of these shifts is unsure by about that much, and those from the blank were mostly more negative than the measured ones.", "threshold_shift_of_all_cells_V": {"mean": -1.266, "standard_error": 0.076, "cells": 128, "mean_from_the_stack_with_no_layer": -1.001}, "r2SCAN": {"vacuum_step_hafnia_less_silica_eV": 0.729, "slab_gap_eV": 3.537, "highest_filled_state_shares": {"Si": 0.0, "O": 0.95, "Hf": 0.05, "La": 0.0, "Ba": 0.0}, "lowest_empty_state_shares": {"Si": 0.21, "O": 0.71, "Hf": 0.01, "La": 0.0, "Ba": 0.08}, "threshold_shift_V": -2.811, "largest_force_left_eV_per_angstrom": 0.068, "dopants": {"Ba": {"effective_coordination_number": 5.21, "oxygen_bond_angstrom": 2.674, "share_of_its_oxygens_on_Si": 0.65, "share_of_its_oxygens_on_Hf": 0.46}, "La": {"effective_coordination_number": 6.02, "oxygen_bond_angstrom": 2.431, "share_of_its_oxygens_on_Si": 0.38, "share_of_its_oxygens_on_Hf": 0.62}}, "Si_O_Si_bridges": 42, "oxygens_on_one_Si": 12, "O_O_bonds": 0}, "structure_from_the_learned_potentials": {"cell_angstrom": [10.5, 10.5, 29.0], "elements": "Si Si Si O O Si O Si O O O O O Si O Si O Si O O O Si O O Si O O O O O Si Si Si O Si Si O Si O O O O Si O Si O O O O O Si Si O O O Si Si O O O Si O O Si O O O O O O O O Hf O O O Hf O O O O O O O O O O O Hf Hf O O O O Hf O Hf Hf Hf Hf Hf O O O O Hf O Hf O Hf Hf O O O O Hf O O Hf O Hf Hf Hf O O Hf Hf O Hf Hf O O O O Hf O O O O O O O O O O O O La O Ba O La Ba Ba O Ba O O O Ba Ba", "tags": "10000010011110101010001000001111110011000001101000111111111011110110100012221221221222211111122111212121121212221121112221122111221221211122122111111111111111111", "positions_angstrom": [[4.481, 6.21, 11.744], [4.351, 6.326, 8.591], [2.448, 8.462, 7.743], [2.838, 4.144, 5.902], [7.627, 9.33, 5.045], [5.653, 1.527, 7.492], [5.1, 0.868, 8.858], [7.677, 0.293, 5.739], [6.146, 0.677, 6.173], [8.395, 1.096, 12.105], [9.408, 9.698, 11.165], [3.465, 5.684, 12.869], [4.813, 7.737, 12.325], [7.079, 5.138, 5.845], [8.766, 9.241, 13.692], [1.261, 4.443, 6.152], [1.618, 3.33, 10.102], [0.442, 7.311, 6.093], [4.419, 9.602, 10.571], [1.574, 8.473, 6.359], [0.241, 3.421, 5.351], [9.214, 2.897, 5.668], [8.522, 5.81, 12.151], [8.537, 1.519, 5.008], [8.112, 7.9, 5.675], [5.745, 7.101, 8.433], [7.882, 7.853, 7.296], [10.353, 6.924, 7.544], [9.775, 4.587, 9.986], [0.537, 1.361, 11.389], [0.476, 7.156, 9.07], [9.588, 0.834, 10.956], [10.382, 4.356, 15.527], [1.429, 5.953, 9.614], [7.291, 6.694, 8.285], [4.309, 4.074, 6.581], [6.667, 6.346, 14.189], [8.254, 9.925, 12.365], [3.362, 9.729, 8.09], [4.557, 2.524, 6.893], [8.149, 4.062, 5.283], [8.451, 0.153, 7.157], [8.473, 1.536, 8.025], [9.937, 7.186, 10.333], [3.829, 0.035, 9.396], [7.405, 5.312, 7.437], [1.39, 8.471, 9.001], [3.285, 7.091, 7.657], [7.002, 2.208, 8.095], [9.685, 7.836, 5.24], [5.103, 9.28, 11.999], [8.972, 5.872, 10.603], [7.699, 6.321, 9.765], [4.02, 6.303, 10.189], [3.018, 2.338, 12.142], [7.072, 5.367, 12.977], [4.727, 0.014, 14.759], [9.107, 1.315, 9.499], [4.452, 10.274, 13.089], [4.376, 4.826, 8.015], [2.004, 2.013, 10.983], [5.899, 5.395, 11.783], [3.427, 0.7, 15.468], [0.819, 4.469, 9.362], [0.984, 4.418, 7.772], [2.634, 0.954, 9.905], [5.956, 1.065, 14.792], [9.368, 2.627, 7.265], [6.71, 9.59, 11.924], [7.318, 6.586, 5.11], [1.026, 5.926, 5.515], [5.529, 4.662, 5.655], [1.469, 9.927, 19.866], [3.894, 6.399, 22.169], [6.381, 1.152, 23.928], [3.894, 9.898, 22.171], [6.575, 2.901, 19.847], [6.424, 6.399, 21.971], [1.176, 6.395, 21.992], [7.793, 4.635, 20.017], [6.38, 4.65, 23.926], [3.582, 1.145, 23.989], [5.315, 1.158, 20.21], [8.821, 8.146, 23.992], [1.136, 4.645, 23.949], [6.381, 8.155, 23.921], [9.151, 2.892, 22.177], [0.002, 2.806, 18.457], [6.647, 9.876, 19.845], [0.982, 6.698, 16.509], [2.672, 9.624, 18.109], [2.764, 3.036, 18.088], [2.641, 6.671, 17.909], [6.423, 9.906, 21.968], [2.433, 6.396, 23.572], [7.795, 1.107, 20.242], [1.45, 6.382, 19.91], [9.251, 4.569, 18.615], [10.268, 1.143, 22.472], [9.232, 1.152, 18.89], [7.674, 9.897, 23.556], [10.012, 8.124, 16.655], [1.178, 9.897, 21.991], [2.507, 1.146, 19.894], [5.27, 4.656, 20.235], [2.433, 2.894, 23.572], [8.007, 2.75, 18.311], [10.266, 4.643, 22.474], [5.256, 8.13, 20.355], [7.674, 6.396, 23.559], [2.433, 9.896, 23.572], [9.15, 9.894, 22.175], [0.032, 8.167, 20.284], [5.24, 6.499, 18.292], [6.426, 2.895, 21.969], [1.514, 2.942, 19.777], [0.083, 10.09, 18.396], [9.115, 4.43, 16.545], [7.674, 2.893, 23.558], [3.581, 8.146, 23.988], [5.012, 4.648, 22.453], [4.026, 4.663, 18.247], [6.647, 6.386, 19.811], [1.178, 2.89, 21.99], [3.896, 2.897, 22.173], [9.288, 8.164, 18.673], [3.999, 8.14, 18.718], [2.58, 8.11, 20.176], [5.011, 8.15, 22.45], [5.013, 1.148, 22.452], [2.612, 4.766, 19.867], [1.137, 8.147, 23.949], [8.82, 4.643, 23.99], [7.77, 8.157, 20.1], [10.267, 8.146, 22.474], [4.309, 4.831, 16.187], [0.04, 1.124, 20.417], [8.107, 9.918, 18.254], [1.137, 1.148, 23.949], [8.823, 1.142, 23.991], [0.064, 4.647, 20.316], [9.151, 6.395, 22.18], [3.58, 4.647, 23.987], [5.392, 9.598, 18.26], [5.009, 8.999, 15.294], [0.078, 6.323, 18.414], [10.368, 5.851, 14.777], [4.057, 1.103, 18.075], [1.252, 4.702, 16.405], [6.827, 3.387, 15.921], [7.159, 3.835, 13.391], [4.232, 6.767, 14.936], [2.681, 3.207, 14.629], [1.068, 10.207, 16.031], [2.021, 7.74, 15.144], [5.823, 2.176, 12.144], [8.071, 6.478, 18.26], [0.142, 3.014, 14.725], [5.415, 3.137, 18.16], [7.486, 8.386, 15.809], [0.329, 7.481, 13.043]]}, "structure_after_r2SCAN": {"cell_angstrom": [10.5, 10.5, 29.0], "elements": "Si Si Si O O Si O Si O O O O O Si O Si O Si O O O Si O O Si O O O O O Si Si Si O Si Si O Si O O O O Si O Si O O O O O Si Si O O O Si Si O O O Si O O Si O O O O O O O O Hf O O O Hf O O O O O O O O O O O Hf Hf O O O O Hf O Hf Hf Hf Hf Hf O O O O Hf O Hf O Hf Hf O O O O Hf O O Hf O Hf Hf Hf O O Hf Hf O Hf Hf O O O O Hf O O O O O O O O O O O O La O Ba O La Ba Ba O Ba O O O Ba Ba", "tags": "10000010011110101010001000001111110011000001101000111111111011110110100012221221221222211111122111212121121212221121112221122111221221211122122111111111111111111", "positions_angstrom": [[4.55, 6.179, 11.72], [4.351, 6.326, 8.591], [2.448, 8.462, 7.743], [2.838, 4.144, 5.902], [7.627, 9.33, 5.045], [5.653, 1.527, 7.492], [5.106, 0.859, 8.845], [7.677, 0.293, 5.739], [6.146, 0.677, 6.173], [8.419, 1.089, 12.085], [9.423, 9.705, 11.104], [3.591, 5.618, 12.862], [4.857, 7.714, 12.273], [7.079, 5.138, 5.845], [8.811, 9.218, 13.617], [1.261, 4.443, 6.152], [1.641, 3.318, 10.075], [0.442, 7.311, 6.093], [4.438, 9.537, 10.509], [1.574, 8.473, 6.359], [0.241, 3.421, 5.351], [9.214, 2.897, 5.668], [8.58, 5.84, 12.122], [8.537, 1.519, 5.008], [8.112, 7.9, 5.675], [5.745, 7.101, 8.433], [7.882, 7.853, 7.296], [10.353, 6.924, 7.544], [9.798, 4.604, 9.961], [0.558, 1.348, 11.359], [0.494, 7.15, 9.063], [9.602, 0.838, 10.942], [10.564, 4.556, 15.274], [1.457, 5.953, 9.594], [7.291, 6.694, 8.285], [4.309, 4.074, 6.581], [6.74, 6.307, 14.093], [8.265, 9.917, 12.32], [3.362, 9.729, 8.09], [4.557, 2.524, 6.893], [8.149, 4.062, 5.283], [8.451, 0.153, 7.157], [8.473, 1.536, 8.025], [9.971, 7.206, 10.318], [3.842, 0.02, 9.396], [7.405, 5.312, 7.437], [1.395, 8.472, 8.994], [3.285, 7.091, 7.657], [7.002, 2.208, 8.095], [9.685, 7.836, 5.24], [5.144, 9.253, 11.94], [9.016, 5.894, 10.59], [7.75, 6.348, 9.743], [4.019, 6.282, 10.179], [3.056, 2.329, 12.11], [7.139, 5.35, 12.878], [4.904, 0.067, 14.616], [9.115, 1.335, 9.486], [4.464, 10.257, 12.992], [4.376, 4.826, 8.015], [2.023, 2.01, 10.975], [5.982, 5.402, 11.669], [3.649, 0.751, 15.39], [0.839, 4.468, 9.364], [0.984, 4.418, 7.772], [2.654, 0.94, 9.902], [6.051, 1.197, 14.466], [9.368, 2.627, 7.265], [6.743, 9.571, 11.831], [7.318, 6.586, 5.11], [1.026, 5.926, 5.515], [5.529, 4.662, 5.655], [1.773, 10.063, 19.686], [4.207, 6.54, 21.974], [6.694, 1.293, 23.734], [4.207, 10.039, 21.976], [6.879, 3.035, 19.665], [6.736, 6.54, 21.777], [1.489, 6.536, 21.798], [8.089, 4.785, 19.82], [6.693, 4.791, 23.731], [3.894, 1.286, 23.794], [5.621, 1.29, 20.013], [9.134, 8.287, 23.797], [1.448, 4.786, 23.754], [6.694, 8.296, 23.727], [9.463, 3.033, 21.982], [0.294, 2.949, 18.24], [6.934, 10.027, 19.657], [1.196, 6.864, 16.328], [2.938, 9.754, 17.936], [3.026, 3.191, 17.875], [2.933, 6.845, 17.607], [6.736, 10.047, 21.773], [2.745, 6.537, 23.377], [8.103, 1.255, 20.074], [1.74, 6.526, 19.732], [9.535, 4.711, 18.426], [10.581, 1.284, 22.277], [9.518, 1.298, 18.72], [7.986, 10.038, 23.362], [10.245, 8.291, 16.479], [1.49, 10.038, 21.796], [2.8, 1.293, 19.704], [5.571, 4.804, 20.028], [2.745, 3.035, 23.377], [8.299, 2.889, 18.134], [10.578, 4.784, 22.28], [5.561, 8.255, 20.146], [7.986, 6.537, 23.364], [2.745, 10.037, 23.378], [9.463, 10.035, 21.98], [0.348, 8.31, 20.099], [5.53, 6.638, 18.062], [6.738, 3.036, 21.774], [1.791, 3.085, 19.579], [0.358, 10.216, 18.238], [9.345, 4.583, 16.354], [7.986, 3.034, 23.363], [3.894, 8.287, 23.793], [5.325, 4.789, 22.258], [4.34, 4.769, 18.085], [6.935, 6.537, 19.618], [1.491, 3.031, 21.795], [4.209, 3.038, 21.978], [9.578, 8.343, 18.523], [4.29, 8.277, 18.511], [2.891, 8.224, 19.98], [5.324, 8.291, 22.256], [5.326, 1.289, 22.257], [2.909, 4.927, 19.656], [1.45, 8.288, 23.754], [9.132, 4.784, 23.795], [8.077, 8.309, 19.923], [10.579, 8.287, 22.279], [4.583, 4.883, 16.027], [0.352, 1.287, 20.215], [8.382, 10.079, 18.082], [1.45, 1.288, 23.754], [9.136, 1.283, 23.796], [0.364, 4.782, 20.108], [9.464, 6.536, 21.985], [3.892, 4.788, 23.792], [5.67, 9.734, 18.077], [5.304, 9.085, 15.149], [0.363, 6.48, 18.228], [10.469, 6.085, 14.609], [4.322, 1.23, 17.922], [1.475, 4.88, 16.105], [7.098, 3.384, 15.759], [7.258, 3.811, 13.229], [4.374, 6.848, 14.911], [2.9, 3.296, 14.58], [1.281, 10.344, 15.874], [2.199, 7.923, 14.943], [5.843, 2.194, 12.046], [8.35, 6.64, 18.073], [0.303, 3.246, 14.42], [5.702, 3.244, 17.987], [7.706, 8.139, 15.761], [0.474, 7.707, 12.919]]}, "run_times": ["melt and quench of 2 cells with the learned potential PET-MAD, 64 runs (161 atoms): 2,527 to 5,559 s each on 4 vCPUs (AMD EPYC, Intel Xeon).", "r²SCAN relaxation, 128 runs (161 atoms): 138 to 1,475 s each on 16 vCPUs (AMD EPYC, Intel Xeon).", "HSE06 single point, 4 runs (161 atoms): 414 to 770 s each on 16 vCPUs (AMD EPYC, Intel Xeon)."]}